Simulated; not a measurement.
{"material": "amorphous Si₆₃N₂₆H₁₁ at 2.630 g/cm³", "family": "covalent amorphous films", "design": {"base": "Si", "second": "N", "second_percent": 26, "third": "H", "third_percent": 11, "fourth": null, "fourth_percent": 0, "packing": 104}, "nominal_atomic_percent": {"H": 11.0, "N": 26.0, "Si": 63.0}, "method": "One cell of this glass, which learned potentials quenched from the melt and DFT then relaxed. One cell's values scatter about the glass's. Springs hindered gas molecules from forming while it was hot, and where there is Si they also hinder any O from bonding to C or H. The density is an input. So fast a quench leaves far more dangling bonds than a real film has, and the composition may really crystallise or unmix. VASP then calculated the cells in r²SCAN+rVV10 at one k-point, without spin. A cell counts as relaxed if no force is over 0.15 eV/Å. A learned potential proposes how the ions follow a strain or a field, and directions in which it slides are pinned. That can leave one cell's modulus a fifth too high. The moduli are Voigt's averages, an upper bound. Neighbours are counted within 0.4 Å of the sum of their covalent radii but not across four-membered rings, and their means are over the atoms other than hydrogen. The mean bond length averages each kind of bond's median, and leaves out bonds to hydrogen. The formation energy is from the elements' crystals and molecules, whose runs had their own cutoff and k-meshes, with no correction. The electrons' responses are plain r²SCAN's. The spectrum is of independent electrons on a finer mesh, with the empty bands raised by HSE06's shift. The index is at 633 nm, from ε∞ in a finite field, with that spectrum's dispersion. A defect's absorption can pull a cell's index below √ε∞.", "check_against_measurements": {"summary": "Against measurements on deposited films, at their measured densities, this method's mean error, and its root-mean-square error in a change, were: Young's modulus 15% high and 31% (9 cases, and 4 with no value); index 31% high and 76% (10 cases, and 7 with no value); dielectric constant κ 4% low and 23% (13 cases, and 1 with no value). Over amorphous materials of all sorts, they were 1% high and 2% for 50 bond lengths, and 1% high and 13% for 53 coordination numbers. The index did no better than predicting no change. No formation energy or thermal conductivity was compared.", "properties": {"Young's modulus": {"bar": "missed, with an error in a change of 31%, against a bar of 22% and 143% for predicting no change", "least_change_taken_as_resolved": "37%"}, "dielectric constant κ": {"bar": "missed, with an error in a change of 23%, against a bar of 15% and 40% for predicting no change", "least_change_taken_as_resolved": "27%"}, "mean bond length": {"bar": "missed, with an error in a change of 2.7% among films, against a bar of 2% and 22% for predicting no change", "least_change_taken_as_resolved": "4%"}, "mean coordination number": {"bar": "missed, with an error in a change of 13% (15% among films), against a bar of 10% and 69% for predicting no change", "least_change_taken_as_resolved": "17%"}}, "failed": {"refractive index": "an error in a change of 76%, against a bar of 3.5% and 18% for predicting no change"}}, "doubts": ["Its gap in r²SCAN is under 0.25 eV on the spectrum's finer mesh, and defect levels often inflate such a cell's ε∞, which here is 10.0."], "atoms_in_the_cell": {"H": 12, "N": 28, "Si": 68}, "density_g_per_cm3": 2.63, "youngs_modulus_gpa": 146.977, "mean_coordination": 3.729, "mean_bond_length_angstrom": 2.049, "formation_energy_ev_per_atom": -0.297, "pressure_gpa": 4.15, "static_dielectric_constant": 14.228, "refractive_index": 3.332, "bulk_modulus_gpa": 103.762, "shear_modulus_gpa": 58.143, "electronic_dielectric_constant": 10.024, "hse06_gap_between_levels_at_gamma_ev": 0.542, "failures": [], "structure_from_the_learned_potential": {"cubic_cell_side_angstrom": 11.347, "positions_angstrom": {"H": [[5.668, 4.157, 8.34], [2.753, 0.956, 1.689], [6.315, 10.191, 8.51], [1.757, 1.038, 6.697], [8.063, 9.113, 2.275], [0.153, 1.473, 2.874], [7.157, 5.127, 7.377], [8.065, 10.778, 1.131], [0.76, 2.675, 4.1], [4.063, 10.611, 9.682], [5.558, 8.904, 11.275], [2.652, 0.665, 10.671]], "N": [[11.066, 10.92, 8.313], [5.74, 6.366, 5.911], [9.959, 9.732, 11.106], [0.706, 10.819, 1.403], [0.811, 10.927, 4.796], [8.817, 0.652, 7.502], [4.429, 8.508, 7.054], [7.028, 8.894, 6.359], [3.785, 6.087, 7.976], [7.696, 5.277, 9.891], [9.717, 3.959, 0.444], [10.149, 1.951, 9.671], [9.953, 1.073, 0.832], [9.815, 10.913, 3.317], [8.031, 0.349, 10.145], [4.929, 8.634, 4.354], [2.112, 8.49, 5.371], [6.23, 7.606, 8.759], [7.877, 7.815, 10.988], [2.379, 9.95, 8.064], [3.197, 9.903, 0.508], [3.586, 10.77, 5.743], [1.207, 9.532, 10.268], [7.537, 2.764, 8.687], [2.842, 10.186, 3.229], [8.723, 9.188, 8.592], [9.718, 9.879, 6.011], [3.537, 8.071, 9.848]], "Si": [[4.331, 10.258, 4.152], [2.965, 9.693, 10.064], [10.821, 0.415, 2.159], [6.28, 0.09, 3.554], [8.621, 1.477, 8.993], [1.44, 9.444, 4.052], [6.904, 2.748, 0.887], [6.497, 0.984, 10.69], [2.563, 6.86, 4.833], [3.672, 3.465, 6.393], [2.201, 1.744, 9.764], [10.379, 6.333, 6.271], [7.731, 3.008, 5.28], [10.49, 2.496, 11.279], [0.242, 9.52, 0.335], [8.146, 4.663, 0.097], [0.444, 8.053, 2.277], [3.712, 2.137, 4.576], [8.152, 6.836, 1.091], [1.564, 4.232, 6.56], [0.822, 9.638, 8.585], [10.423, 11.103, 4.957], [10.668, 6.555, 9.578], [9.563, 10.436, 7.654], [5.042, 5.92, 0.061], [5.064, 3.683, 11.023], [4.01, 3.551, 2.867], [9.017, 11.162, 0.083], [4.858, 0.209, 6.888], [0.461, 3.922, 3.343], [5.595, 8.083, 5.844], [7.061, 8.991, 8.098], [4.598, 7.912, 2.789], [5.723, 0.251, 1.346], [8.402, 8.97, 5.306], [0.688, 5.542, 4.911], [11.178, 2.897, 7.145], [9.229, 8.47, 10.134], [1.287, 5.563, 10.314], [7.963, 3.141, 2.955], [3.89, 1.925, 8.129], [2.173, 0.531, 5.372], [8.224, 10.134, 3.342], [6.088, 4.522, 3.248], [5.908, 1.557, 5.246], [4.19, 5.708, 6.313], [8.779, 6.762, 4.686], [2.157, 4.503, 1.897], [4.43, 2.131, 1.15], [0.132, 1.247, 8.738], [2.04, 5.869, 8.146], [1.392, 3.403, 11.227], [3.001, 9.34, 6.651], [0.361, 7.536, 7.732], [10.125, 4.812, 8.007], [3.024, 6.918, 11.078], [9.845, 4.32, 2.185], [4.492, 7.571, 8.517], [6.101, 6.411, 2.046], [9.458, 1.618, 6.142], [2.472, 6.879, 2.145], [7.935, 4.432, 8.426], [6.792, 6.745, 10.118], [2.398, 10.85, 1.674], [9.878, 6.662, 2.606], [4.79, 9.496, 1.045], [5.808, 2.812, 9.054], [6.959, 5.347, 5.183]]}}, "structure_relaxed_by_dft": {"cubic_cell_side_angstrom": 11.347, "positions_angstrom": {"H": [[5.757, 4.213, 8.259], [2.726, 0.975, 1.745], [6.337, 10.125, 8.662], [1.714, 1.091, 6.678], [8.074, 9.12, 2.279], [0.168, 1.503, 2.847], [7.244, 5.213, 7.295], [8.027, 10.761, 1.1], [0.785, 2.676, 4.092], [4.099, 10.624, 9.707], [5.514, 8.822, 11.303], [2.686, 0.702, 10.709]], "N": [[11.078, 10.927, 8.315], [5.74, 6.363, 5.911], [9.953, 9.699, 11.11], [0.699, 10.815, 1.408], [0.819, 10.938, 4.802], [8.833, 0.644, 7.493], [4.419, 8.483, 7.051], [7.032, 8.887, 6.384], [3.759, 6.081, 7.964], [7.702, 5.275, 9.86], [9.742, 3.965, 0.432], [10.151, 1.957, 9.656], [9.945, 1.058, 0.818], [9.802, 10.939, 3.328], [8.033, 0.341, 10.122], [4.929, 8.632, 4.36], [2.124, 8.513, 5.385], [6.225, 7.554, 8.735], [7.843, 7.795, 10.994], [2.388, 9.961, 8.093], [3.175, 9.908, 0.505], [3.59, 10.783, 5.751], [1.206, 9.524, 10.273], [7.546, 2.772, 8.655], [2.842, 10.172, 3.221], [8.744, 9.15, 8.593], [9.724, 9.869, 6.008], [3.531, 8.072, 9.837]], "Si": [[4.324, 10.271, 4.162], [2.967, 9.709, 10.039], [10.816, 0.428, 2.158], [6.268, 0.103, 3.541], [8.623, 1.476, 8.973], [1.443, 9.459, 4.06], [6.944, 2.775, 0.837], [6.524, 1.002, 10.7], [2.558, 6.886, 4.888], [3.661, 3.486, 6.401], [2.235, 1.748, 9.754], [10.39, 6.361, 6.268], [7.721, 2.967, 5.266], [10.493, 2.479, 11.271], [0.241, 9.504, 0.342], [8.16, 4.654, 0.068], [0.423, 8.059, 2.297], [3.711, 2.166, 4.59], [8.115, 6.827, 1.109], [1.555, 4.249, 6.525], [0.821, 9.641, 8.592], [10.431, 11.11, 4.968], [10.66, 6.543, 9.605], [9.572, 10.42, 7.655], [5.013, 5.89, 0.051], [4.983, 3.669, 10.963], [3.99, 3.566, 2.882], [9.008, 11.14, 0.07], [4.967, 0.17, 6.998], [0.453, 3.917, 3.334], [5.601, 8.082, 5.857], [7.062, 8.973, 8.126], [4.591, 7.893, 2.811], [5.717, 0.207, 1.32], [8.393, 8.97, 5.311], [0.675, 5.572, 4.866], [11.181, 2.917, 7.161], [9.221, 8.434, 10.143], [1.265, 5.538, 10.313], [7.948, 3.156, 2.945], [3.919, 1.941, 8.111], [2.193, 0.547, 5.39], [8.21, 10.142, 3.355], [6.077, 4.514, 3.269], [5.872, 1.534, 5.267], [4.187, 5.705, 6.303], [8.771, 6.766, 4.699], [2.15, 4.494, 1.878], [4.531, 2.164, 1.182], [0.146, 1.25, 8.744], [2.012, 5.877, 8.15], [1.384, 3.381, 11.238], [3.027, 9.37, 6.67], [0.334, 7.551, 7.775], [10.111, 4.821, 8.004], [3.015, 6.917, 11.047], [9.846, 4.323, 2.18], [4.489, 7.555, 8.507], [6.059, 6.379, 2.036], [9.482, 1.619, 6.139], [2.432, 6.881, 2.051], [7.921, 4.441, 8.378], [6.765, 6.716, 10.108], [2.393, 10.863, 1.674], [9.865, 6.654, 2.627], [4.759, 9.47, 1.051], [5.819, 2.875, 9.02], [6.969, 5.32, 5.222]]}}, "run_times": ["melt and quenches on learned NEPs in LAMMPS, and an anneal on PET-MAD-S 1.6, 6 runs (108 atoms): 5,626 to 7,739 s each on 4 vCPUs (AMD EPYC).", "r²SCAN+rVV10 relaxation in VASP, 6 runs (108 atoms): 487 to 1,054 s each on 16 vCPUs (AMD EPYC).", "r²SCAN response to a field in VASP, with no result: 7,398 s on 16 vCPUs (AMD EPYC).", "r²SCAN+rVV10 elastic constants in VASP, 6 runs (108 atoms): 558 to 1,453 s each on 16 vCPUs (AMD EPYC, Intel Xeon).", "HSE06 levels in VASP, 4 runs (108 atoms): 121 to 207 s each on 16 vCPUs (AMD EPYC).", "r²SCAN optical spectrum in VASP, 4 runs (108 atoms): 276 to 658 s each on 16 vCPUs (AMD EPYC).", "r²SCAN response to a field in VASP, 3 runs (108 atoms): 1,496 to 2,728 s each on 16 vCPUs (AMD EPYC).", "r²SCAN response to a field in VASP (again, by damped steps, as the Born charges had missed their sum rule) (108 atoms): 5,696 s on 16 vCPUs (AMD EPYC).", "r²SCAN+rVV10 force constants in VASP, 3 runs (108 atoms): 530 to 591 s each on 16 vCPUs (AMD EPYC)."]}